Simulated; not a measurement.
{"material": "amorphous Sb₆₀As₅Se₃₅", "nominal_atomic_percent": {"As": 5.0, "Sb": 60.0, "Se": 35.0}, "how_its_cells_were_made": "A learned potential (a NEP) cooled 6 melts of about 99 atoms (starting temperature 1200 K) at 0.7 to 2.1 K/ps, under 0.3 GPa, and another, PET-MAD, annealed them. VASP, in r²SCAN+rVV10 without spin, then relaxed each glass's atoms and volume at 0 K. The melts were cooled under a load, which was chosen to bring six trial glasses near their measured densities. So fast a quench leaves more disorder than a real glass has, and the composition may really crystallise or unmix.", "remarks": ["Some of these results are doubtful; see the notes after them."], "cell": "Number 1 of 5. One cell's values scatter about the glass's.", "atoms_in_the_cell": {"As": 5, "Sb": 59, "Se": 34}, "structure": {"method": "A learned potential's quench, last relaxed in r²SCAN+rVV10 by our DFT code.", "cubic_cell_side_angstrom": 14.322, "positions_angstrom": {"As": [[10.89, 13.87, 1.74], [3.89, 3.84, 10.18], [11.39, 1.92, 2.27], [11.85, 5.99, 8.09], [9.09, 0.55, 13.29]], "Sb": [[13.01, 9.04, 3.45], [2.58, 11.81, 3.9], [5.9, 12.61, 7.41], [0.38, 10.24, 5.51], [1.77, 5.25, 10.99], [6.28, 0.39, 10.01], [4.3, 1.69, 11.77], [8.69, 0.61, 4.63], [9.72, 7.77, 4.53], [6.72, 0.03, 0.18], [8.79, 11.97, 3.96], [6.54, 8.62, 7.2], [11.77, 12.09, 3.61], [8.52, 11.46, 7.12], [8.96, 1.25, 10.67], [9.32, 8.26, 10.42], [4.62, 10.42, 6.02], [13.7, 5.51, 13.62], [13.09, 13.63, 0.18], [11.5, 10.27, 10.16], [5.08, 4.58, 0.92], [5.18, 6.57, 8.53], [13.48, 8.24, 7.41], [9.82, 2.86, 0.13], [1.24, 13.55, 7.22], [7.93, 4.88, 7.85], [4.16, 11.31, 0.07], [8.07, 11.93, 1.09], [0.37, 9.96, 1.18], [11.96, 0.3, 12.05], [3.63, 6.59, 12.81], [14.32, 1.88, 7.15], [4.18, 5.29, 6.16], [4.98, 2.57, 3.04], [6.81, 7.56, 4.5], [0.22, 0.65, 10.85], [9.62, 7.31, 7.7], [6.29, 9.57, 1.07], [6.35, 2.1, 7.72], [9.73, 10.73, 13.36], [8.05, 6.3, 13.6], [1.54, 5.02, 1.89], [1.17, 11.34, 11.52], [10.62, 7.58, 14.22], [11.77, 4.16, 10.26], [2.1, 7.95, 4.97], [3.6, 2.86, 7.7], [12.15, 13.05, 6.37], [3.37, 1.02, 1.13], [5.96, 5.26, 11.35], [2.43, 7.61, 9.38], [9.78, 3.18, 6.29], [1.09, 1.14, 3.12], [3.68, 11.68, 9.97], [12.3, 4.49, 5.92], [9.5, 12.31, 10.95], [10.17, 4.93, 4.0], [5.93, 0.34, 5.44], [7.59, 10.5, 9.8]], "Se": [[3.7, 6.34, 2.37], [6.67, 10.37, 3.99], [3.01, 14.1, 9.07], [12.06, 6.38, 11.72], [13.95, 12.62, 9.8], [7.43, 5.7, 1.68], [4.56, 12.87, 2.22], [2.51, 3.37, 14.26], [0.63, 7.78, 13.79], [2.69, 10.39, 7.92], [0.07, 6.8, 3.84], [12.26, 11.16, 13.75], [0.53, 12.62, 2.51], [0.04, 8.85, 9.78], [12.41, 1.35, 8.77], [12.95, 0.94, 5.12], [6.68, 4.88, 5.35], [2.03, 3.52, 3.97], [9.14, 4.04, 10.46], [1.63, 13.61, 12.75], [11.36, 10.29, 7.59], [6.8, 8.55, 13.02], [1.2, 6.44, 7.16], [2.77, 0.17, 5.25], [11.92, 2.81, 12.83], [7.57, 1.78, 2.43], [5.72, 12.62, 12.67], [2.65, 9.49, 2.45], [9.73, 13.78, 7.36], [3.59, 8.88, 11.57], [9.58, 8.76, 2.0], [13.58, 2.19, 1.26], [6.25, 3.01, 12.9], [11.89, 5.74, 1.23]]}}, "density": {"method": "The volume that VASP's r²SCAN+rVV10 gave after the learned potential's quench.", "known_error": "It was about 4% under the measured density in 32 chalcogenide glasses and films.", "g_per_cm3": 5.79}, "thermal_conductivity": {"method": "Calculated by the harmonic theory of Allen and Feldman, in r²SCAN+rVV10 without spin, by our plane-wave PAW DFT code. That relaxed the cell's atoms again at its volume, to 0.003 eV/Å, and found its force constants by perturbation theory, at 300 eV and Γ. They were interpolated to 4×4×4 wavevectors. The long-ranged forces of the Born charges are left out in this cell, where the filled and empty levels at that k-point, which may be a defect's, lie within 0.5 eV, and the levels there are smeared by 0.05 eV. A mode's diffusivity sums its couplings to the others by the heat flux, and we gave that sum's delta function a Gaussian's standard deviation of 0.34 meV, which is four spacings of the lower half of the modes. The modes have Bose–Einstein statistics, and the structure is frozen at every temperature. Anharmonicity, the long free paths of sound waves, any electrons' heat and a film's interfaces are left out.", "known_error": "It usually reads low, and it failed its check on changes. For about 35 chalcogenide glasses and films at room temperature, it gave a median of about 0.75 of the measured value, and 0.6 to 1.15 for eight in ten. Most bulk selenides read about 0.7, as did Ge₂Sb₂Te₅, the best-measured film, while one laboratory's films and two Te-rich glasses mostly read high. It followed the changes among bulk Ge–Ga–Se glasses, but among like tellurides it did worse than assuming none. Other temperatures are unchecked, and many such glasses soften or crystallise below 600 K.", "at_300_k_w_per_m_k": 0.182, "along_x_y_and_z_at_300_k_w_per_m_k": [0.172, 0.189, 0.186], "by_temperature_w_per_m_k": {"100 K": 0.167, "150 K": 0.176, "200 K": 0.18, "250 K": 0.181, "300 K": 0.182, "400 K": 0.183, "500 K": 0.184, "600 K": 0.184}}, "notes_on_the_results": {"remarks": ["1 of the 6 melts showed Bragg peaks at first, and ended amorphous only when cooled again, faster.", "1 of the 6 melts ended with crystallites or stacked layers, and is left out."]}, "run_times": ["r²SCAN+rVV10 relaxation, perturbation theory and Allen–Feldman sums in our DFT code (98 atoms): 873 s on 16 vCPUs (AMD EPYC)."]}